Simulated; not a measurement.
{"material": "amorphous Ge₃₁Sb₇Se₆₂", "nominal_atomic_percent": {"Ge": 31.0, "Sb": 7.0, "Se": 62.0}, "how_its_cells_were_made": "A learned potential (a NEP) cooled 6 melts of about 100 atoms (starting temperature 1200 K) at 0.7 K/ps, under 0.3 GPa, and another, PET-MAD, annealed them. VASP, in r²SCAN+rVV10 without spin, then relaxed each glass's atoms and volume at 0 K. The melts were cooled under a load, which was chosen to bring six trial glasses near their measured densities. So fast a quench leaves more disorder than a real glass has, and the composition may really crystallise or unmix.", "cells": 6, "density": {"method": "The volume that VASP's r²SCAN+rVV10 gave after the learned potential's quench.", "known_error": "It was about 4% under the measured density in 32 chalcogenide glasses and films.", "g_per_cm3": 4.41}, "thermal_conductivity": {"method": "Calculated by the harmonic theory of Allen and Feldman, in r²SCAN+rVV10 without spin, by our plane-wave PAW DFT code. That relaxed each cell's atoms again at its volume, to 0.003 eV/Å, and found its force constants by perturbation theory, at 300 eV and Γ. They were interpolated to 4×4×4 wavevectors, with the long-ranged forces of the Born charges. A mode's diffusivity sums its couplings to the others by the heat flux, and we gave that sum's delta function a Gaussian's standard deviation of 0.39 to 0.42 meV, which is four spacings of the lower half of the modes. The modes have Bose–Einstein statistics, and the structure is frozen at every temperature. Anharmonicity, the long free paths of sound waves, any electrons' heat and a film's interfaces are left out.", "known_error": "It usually reads low, and it failed its check on changes. For about 35 chalcogenide glasses and films at room temperature, it gave a median of about 0.75 of the measured value, and 0.6 to 1.15 for eight in ten. Most bulk selenides read about 0.7, as did Ge₂Sb₂Te₅, the best-measured film, while one laboratory's films and two Te-rich glasses mostly read high. It followed the changes among bulk Ge–Ga–Se glasses, but among like tellurides it did worse than assuming none. Other temperatures are unchecked, and many such glasses soften or crystallise below 600 K.", "numerical_tests": "In tests on about ten chalcogenide cells, another k-point moved the value at 300 K by up to 4%, and the recommended 500 eV by about 1% at most. Leaving out the Born charges' forces lowered it by 2 to 6%. VASP's force constants, with our own sum, gave 7% more in one cell. Twice the atoms moved GeSe₂'s by −1 ± 3%.", "at_300_k_w_per_m_k": 0.15, "its_standard_error_over_the_cells": 0.003, "by_cell_at_300_k_w_per_m_k": {"1": 0.162, "2": 0.15, "3": 0.152, "4": 0.153, "5": 0.141, "6": 0.142}, "thermal_diffusivity_at_300_k_mm2_per_s": 0.115, "by_temperature_w_per_m_k": {"100 K": 0.133, "150 K": 0.142, "200 K": 0.146, "250 K": 0.149, "300 K": 0.15, "400 K": 0.151, "500 K": 0.152, "600 K": 0.152}}, "minimum_thermal_conductivity": {"method": "Cahill and Pohl's formula, for comparison, with the speeds of sound from Voigt's averages of VASP's r²SCAN+rVV10 elastic constants. For those a learned potential proposed how the ions follow a strain.", "known_error": "It reads high. For about 35 chalcogenides, the value at 300 K was a median 1.3 times the measured one, and 1.1 to 2.1 for eight in ten. Such cells' Young's moduli average about 14% under the measured ones, so the speeds are probably a little low.", "longitudinal_and_transverse_speeds_km_per_s": [2.26, 1.25], "at_300_k_w_per_m_k": 0.27, "at_high_temperature_w_per_m_k": 0.27}, "thermodynamics": {"method": "Our harmonic sums over the same r²SCAN+rVV10 modes of our DFT code, at constant volume.", "known_error": "They weren't checked against measurements. They leave out anharmonicity, expansion, the glass transition and the configurational entropy.", "heat_capacity_j_per_g_k": {"100 K": 0.214, "150 K": 0.257, "200 K": 0.277, "250 K": 0.289, "300 K": 0.295, "400 K": 0.302, "500 K": 0.306, "600 K": 0.307}, "vibrational_entropy_at_300_k_j_per_k_and_mole_of_atoms": 40.6, "zero_point_energy_mev_per_atom": 27.2}, "vibrations": {"method": "Our sums over the same harmonic r²SCAN+rVV10 modes and Allen–Feldman diffusivities of our DFT code, with the cells pooled. A participation ratio is 1 where all atoms share a mode's energy equally.", "known_error": "They weren't checked against measurements. In four cells of various glasses, VASP's wavenumbers agreed within about 5 cm⁻¹ (root mean square). So small a cell describes the lowest band poorly, and overstates a localised mode's participation ratio.", "columns": ["per cent of the modes", "their mean diffusivity in mm²/s", "per cent of the conductivity at 300 K", "their mean participation ratio at Γ", "per cent of the infrared intensity at Γ, by the Born charges of every cell"], "by_wavenumber_per_cm": {"0 to 20": [2.3, 0.499, 10.7, 0.36, 0.1], "20 to 40": [7.6, 0.297, 20.8, 0.46, 0.7], "40 to 60": [10.0, 0.215, 19.7, 0.46, 1.6], "60 to 80": [11.2, 0.168, 17.0, 0.45, 2.8], "80 to 100": [10.8, 0.122, 11.9, 0.45, 3.9], "100 to 120": [7.9, 0.082, 5.8, 0.39, 3.5], "120 to 140": [5.1, 0.061, 2.8, 0.3, 3.4], "140 to 160": [2.7, 0.025, 0.6, 0.16, 2.7], "160 to 180": [3.7, 0.029, 0.9, 0.11, 9.1], "180 to 200": [7.1, 0.034, 2.1, 0.18, 10.8], "200 to 220": [6.8, 0.031, 1.8, 0.16, 9.6], "220 to 240": [4.1, 0.017, 0.6, 0.11, 8.3], "240 to 260": [4.6, 0.043, 1.6, 0.15, 14.5], "260 to 280": [4.7, 0.038, 1.4, 0.16, 11.7], "280 to 300": [6.1, 0.031, 1.5, 0.14, 10.2], "300 to 320": [4.3, 0.023, 0.8, 0.11, 6.0], "320 to 340": [0.8, 0.007, 0.0, 0.06, 1.0]}}, "dielectric_response": {"method": "Perturbation theory in r²SCAN+rVV10 by our DFT code, on one shifted k-point, with the ions' part from the harmonic modes at Γ. One soft mode can dominate that part in a cell, so these are medians over every cell.", "known_error": "These weren't checked against measurements, and defect levels in a quenched cell's gap can inflate them. In 99 chalcogenide cells the electronic constant was a median 6% above that of a method in VASP, and the static one 9%. In cell 6, the program warned that the k-points may be too few for this response.", "electronic_dielectric_constant": 7.52, "static_dielectric_constant": 12.2, "mean_born_charges_e": {"Ge": 2.3, "Sb": 2.69, "Se": -1.46}}, "run_times": ["r²SCAN+rVV10 relaxation, perturbation theory with a field and Allen–Feldman sums in our DFT code, 6 runs (96 to 102 atoms): 733 to 1,187 s each on 16 vCPUs (AMD EPYC)."]}